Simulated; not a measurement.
{"formula": "Ag3MoO3F3", "space_group": "R3", "property": "large polarons", "method": {"name": "r²SCAN, by Fröhlich's model and Feynman's solution of it, from the band masses, the Born charges and the vibrations at Γ", "program": "dft", "known_error": "In our tests on six simple semiconductors and halides, the electrons' coupling lay within 20% of the value that follows from measurements in five (listed by Devreese, arXiv:cond-mat/0004497) and was half of it in CuCl (whose measured phonon we took from memory), and holes, edges of d or f bands and compounds of Pb, Bi or Po weren't tested."}, "notes": ["Masses are in electron masses, at the polar phonons' energy from each band edge, and α is the Fröhlich coupling. The model leaves out short-range forces, which can trap a carrier whatever its α.", "Here k is in the reciprocal vectors of the cell that is given.", "The remaining notes are on the crystal's structure and ground state.", "r²SCAN puts Cu's and Ag's filled d levels too high, so such a compound's gap is typically 0.8 to 1.5 eV too narrow, and can close."], "values": {"electron_frohlich_coupling": 4.63, "electron_polaron_binding_meV": 138, "electron_polaron_mass_m_e": null, "hole_frohlich_coupling": 9.23, "hole_polaron_binding_meV": null, "hole_polaron_mass_m_e": null, "mean_longitudinal_polar_phonon_meV": 29}, "structure": {"cell": {"a": 5.918, "c": 13.725}, "sites": [["Ag", "3a", 0, 0, 0], ["Ag", "3a", 0, 0, 0.2258], ["Ag", "3a", 0, 0, 0.4858], ["Mo", "3a", 0, 0, 0.7522], ["O", "9b", 0.0285, 0.2842, 0.8062], ["F", "9b", 0.0928, 0.6929, 0.313]], "relaxed_in": "r²SCAN", "starting_structure": "a calculated one from the Open Quantum Materials Database"}, "ground_state": {"method": "r²SCAN", "program": "dft", "energy_above_hull_meV_per_atom": 0, "magnetic_order": "none"}, "notes_on_the_results": {"notes": ["ε∞ is 4.38 and ε₀ is 14.8, and 1/ε∞ − 1/ε₀, as a mean over directions, is 0.161. The longitudinal polar modes that screen most lie between 6 and 103 meV. One mean stands for them only roughly.", "Electrons, at a point near k = (0, 0, 0.6): the conductivity mass is 1.1, and α uses ⟨√m⟩² = 1.3. Summed over the polar modes, α is 4.63, and with a mean phonon of 28 meV the length √(ħ/2mω) is 10.4 Å. The polaron is bound by 138 meV, and its mass is 4.3. With the band's anisotropy, the coupling adds to the polaron's mass, to first order, as α = 5.46 would in a round band. By direction and band, the masses run from about 0.73 to 12 or more, so one mass stands for them only roughly. The band is no ellipsoid, and by a rough estimate its warping could change the polaron's mass by over a fifth. So the polaron's mass counts as no value.", "Holes, at a point near k = (0.65, −0.35, 0.55): the conductivity mass is 3.4, and α uses ⟨√m⟩² = 4.7. Summed over the polar modes, α is 9.23, and with a mean phonon of 27 meV the length √(ħ/2mω) is 5.4 Å. The polaron is bound by 327 meV, and its mass is 570. With the band's anisotropy, the coupling adds to the polaron's mass, to first order, as α = 12.53 would in a round band. By direction and band, the masses run from about 2.0 to 160 or more, so one mass stands for them only roughly. The polaron's binding and mass count as no value, since so strongly coupled a carrier may well trap itself and hop, which a large polaron's model doesn't describe.", "Each band within 0.12 eV of an edge is calculated out to 0.4 Å⁻¹ from it, and interpolated smoothly between the calculated directions. The conductivity mass is from the carriers' mean squared speed in those bands, by Boltzmann's weights. Their kT is set to two fifths of the phonons' energy, so that a parabolic band's current would be carried at that energy.", "For the coupling and the range of masses, a band is taken as a parabola in each direction, which understates α and the polaron's mass where it flattens further out. Where it doesn't reach the phonons' energy, the parabola is fitted where it comes nearest to that, and is rough. In the coupling, a split-off band counts by its Boltzmann factor at 300 K, or is left out if it's over 0.04 eV away and flat in some direction. A polaron's mass is the conductivity mass times the factor that Feynman's whole solution gives for the ellipsoid that best fits its band."]}, "run_times": {"this_property": ["r²SCAN DFPT Γ-point phonons, permittivity and Born charges with their ground state (10 atoms, 5×5×5 k-mesh, further k-points of its own for the field's response): 29 s on 16 vCPUs (AMD EPYC).", "r²SCAN single point with band energies, 3 runs (10 atoms, 4×4×4 k-mesh): from 7 s (bands at 1 k-point) to 28 s (bands at 134 k-points) on 4 vCPUs (AMD EPYC), summing to 42 s.", "r²SCAN single point with band energies (10 atoms, 4×4×4 k-mesh, bands at 393 k-points): 14 s on 16 vCPUs (AMD EPYC).", "r²SCAN single point with band energies (10 atoms, 4×4×4 k-mesh, bands at 169 k-points): 31 s on 4 vCPUs (Intel Xeon).", "Together these used 16 vCPU-minutes."]}}